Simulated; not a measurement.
{"material": "amorphous SiO₂/largely crystalline HfO₂ with an oxide layer of 75% Th and 25% Al", "family": "dipole layers between amorphous silica and largely crystalline hafnia", "design": {"dopant": "Th", "codopant": "Al", "share": 25}, "added_cations_1e14_per_cm2": {"Al": 1.81, "Th": 5.44}, "method": "Learned potentials made this structure. NEP89 quenched the two films, and PET-MAD relaxed them, and then, with every mass set to 25 u, melted the middle of the stack at 5000 K, held it at 3200 K for 4.5 ps, cooled it to 1400 K in 9 ps and then to 100 K, and relaxed it. r²SCAN at 500 eV (PAW, Γ point, dipole correction) then relaxed it for up to 12 steps, towards 0.12 eV/Å. Atoms tagged 0 stayed where the potentials put them, and those tagged 2 moved as one body. The undoped stacks' and crystalline oxides' values were calculated beforehand in the DFT code, with the same PAW files. A threshold shift is the vacuum step of a blank, which is the same stack with a layer of HfO₂, less this stack's.", "check_against_measurements": "This method missed its check: for six elements, differences between mean shifts were 0.32 V off, where 0.25 was allowed and predicting no change gives 0.44. That supports a large change's direction, and not its size. The other quantities are unchecked. Measured with Al alone, in other stacks: +40 mV for each 10¹⁴/cm² (Suarez-Segovia et al., IEEE Electron Device Letters), and +0.12 V for 0.56 nm of its oxide (Zheng et al., IEEE Transactions on Electron Devices, 2022). No measured shift was compared for Th.", "limits": "There is no silicon channel, gate metal or fixed charge, and the layer was put at the interface by hand. The potentials have no explicit long-range electrostatics. PET-MAD's energies favour large dipoles more than r²SCAN's do, so it probably exaggerates differences between layers. The slab's free faces can set its gap. The melt's height is fixed by an assumed volume for each oxide, which the added thickness mostly repeats.", "note": "This is one small glass. Its step scatters from glass to glass by 0.6 to 1.2 V, depending on the layer, so only the mean of many is a prediction. A state's shares are as the DFT code divides it among the atoms, and another division would give other shares.", "zero_of_the_shifts": "The blank only adds HfO₂ to HfO₂, which should shift nothing, yet its vacuum step lies 0.26 ± 0.05 V from that of the stack with no layer, for an unknown cause. So the zero of these shifts is unsure by about that much, and those from the blank were mostly more negative than the measured ones. This layer's mean shift is negative from the blank and positive from the stack with no layer, so the calculation doesn't show which way it moves a threshold.", "threshold_shift_of_all_cells_V": {"mean": -0.252, "standard_error": 0.064, "cells": 127, "mean_from_the_stack_with_no_layer": 0.019}, "r2SCAN": {"vacuum_step_hafnia_less_silica_eV": -0.417, "slab_gap_eV": 4.01, "highest_filled_state_shares": {"O": 0.94, "Si": 0.0, "Hf": 0.06, "Al": 0.0, "Th": 0.0}, "lowest_empty_state_shares": {"O": 0.42, "Si": 0.0, "Hf": 0.56, "Al": 0.0, "Th": 0.02}, "threshold_shift_V": -1.108, "largest_force_left_eV_per_angstrom": 0.114, "dopants": {"Al": {"effective_coordination_number": 3.86, "oxygen_bond_angstrom": 1.783, "share_of_its_oxygens_on_Si": 0.25, "share_of_its_oxygens_on_Hf": 0.5}, "Th": {"effective_coordination_number": 5.49, "oxygen_bond_angstrom": 2.342, "share_of_its_oxygens_on_Si": 0.37, "share_of_its_oxygens_on_Hf": 0.56}}, "Si_O_Si_bridges": 42, "oxygens_on_one_Si": 12, "O_O_bonds": 0}, "structure_from_the_learned_potentials": {"cell_angstrom": [10.5, 10.5, 29.0], "elements": "O Si Si O O O Si O O O O Si O Si Si O Si Si O O O Si Si O O O O O O O O O Si O O O Si Si O O O Si O O O O Si O Si O Si O O O O Si O O Si Si O O Si Si O O Si O Si O O O Hf O O Hf O O Hf O O O Hf Hf Hf O O Hf O O Hf O O Hf O O O Hf O O O O O O Hf Hf O O O O O O O O O O O Hf Hf O O O O O O Hf Hf O O Hf O O Hf Hf Hf O O O O Hf O Hf Hf Hf O Al O O Al O O O O O Th O Th O O O Th Th Th O Th O O", "tags": "11011110011110101111101110110111100101000000001100000110011111001001000012212211222112212211122211111112211121121222122111212212221122222111122111111111111111111111111", "positions_angstrom": [[1.609, 2.778, 9.556], [1.621, 8.054, 9.287], [0.545, 3.571, 8.665], [1.821, 4.868, 11.394], [10.303, 4.545, 9.743], [7.311, 5.008, 12.285], [4.642, 1.973, 11.444], [4.433, 6.752, 5.078], [5.133, 9.379, 5.574], [8.333, 9.229, 10.219], [4.842, 5.488, 9.352], [9.942, 6.006, 10.307], [9.48, 1.137, 13.253], [8.955, 9.348, 6.715], [6.908, 8.974, 11.039], [5.259, 4.156, 5.134], [1.16, 5.77, 12.575], [7.555, 10.016, 16.61], [6.194, 1.757, 14.473], [5.895, 2.928, 11.877], [9.977, 5.847, 12.042], [8.358, 6.497, 7.968], [2.321, 8.75, 12.106], [8.588, 2.886, 11.561], [3.366, 2.958, 11.494], [4.256, 7.725, 7.516], [8.583, 6.415, 9.576], [1.682, 7.253, 12.38], [6.817, 6.023, 7.892], [6.864, 9.72, 12.453], [1.796, 9.708, 13.282], [6.527, 7.407, 11.18], [5.887, 0.48, 9.24], [9.848, 2.943, 7.691], [9.446, 10.3, 7.929], [0.356, 2.012, 16.07], [4.066, 5.213, 5.512], [1.855, 3.245, 11.116], [5.896, 3.523, 7.545], [5.955, 1.586, 5.619], [10.474, 4.151, 5.402], [6.244, 3.152, 5.999], [1.408, 8.662, 7.752], [2.59, 8.597, 5.511], [10.284, 9.016, 5.789], [8.441, 7.936, 7.289], [7.214, 3.675, 11.348], [9.812, 0.881, 10.438], [6.064, 0.06, 6.233], [7.864, 3.404, 5.812], [1.165, 8.214, 6.219], [2.559, 4.74, 5.065], [1.379, 4.453, 7.568], [7.446, 0.988, 9.246], [0.701, 2.534, 11.965], [1.242, 4.994, 6.016], [0.971, 6.608, 6.048], [2.692, 6.812, 9.267], [9.763, 1.77, 11.819], [8.8, 0.087, 9.44], [5.773, 9.594, 10.035], [7.0, 4.102, 9.804], [9.262, 3.897, 6.476], [3.867, 6.323, 8.305], [1.975, 9.086, 10.492], [5.434, 0.229, 7.732], [4.122, 8.143, 5.918], [0.346, 7.239, 9.856], [6.134, 4.733, 8.606], [9.126, 5.378, 7.118], [7.634, 10.082, 6.076], [3.843, 5.244, 7.111], [3.906, 7.424, 18.015], [5.594, 7.629, 22.119], [5.593, 10.352, 21.925], [0.307, 2.12, 18.111], [9.093, 7.628, 22.117], [7.345, 5.142, 23.88], [8.73, 5.326, 16.423], [7.585, 3.738, 19.918], [9.096, 10.352, 21.926], [0.343, 2.702, 23.93], [9.093, 3.85, 23.507], [9.104, 5.086, 19.859], [7.461, 2.195, 18.601], [3.842, 5.143, 23.88], [9.092, 2.378, 22.117], [5.95, 6.107, 15.36], [3.843, 7.951, 23.932], [7.343, 2.701, 23.935], [8.889, 10.088, 19.815], [0.944, 8.434, 16.608], [4.047, 6.354, 16.275], [9.095, 9.099, 23.509], [0.344, 7.951, 23.932], [0.344, 10.393, 23.882], [8.764, 3.486, 17.387], [1.92, 4.586, 19.761], [9.273, 4.184, 14.497], [5.345, 8.698, 18.13], [9.151, 1.029, 18.291], [7.546, 8.759, 20.303], [0.045, 8.928, 19.447], [0.342, 5.143, 23.88], [2.094, 3.849, 23.506], [0.571, 7.367, 18.248], [3.527, 0.834, 19.785], [7.46, 1.088, 20.244], [7.343, 10.392, 23.882], [7.312, 6.146, 20.276], [2.168, 3.256, 18.036], [9.095, 5.102, 21.922], [0.444, 6.148, 20.239], [2.094, 10.352, 21.925], [5.594, 5.103, 21.924], [5.594, 2.378, 22.12], [6.958, 6.3, 17.128], [5.594, 3.849, 23.507], [7.343, 6.514, 22.406], [8.039, 6.388, 14.713], [5.558, 3.022, 18.487], [0.083, 3.657, 19.537], [2.094, 2.377, 22.117], [1.634, 0.552, 17.897], [3.844, 2.702, 23.933], [3.843, 1.262, 22.408], [5.656, 4.576, 19.89], [7.344, 7.951, 23.934], [2.093, 5.103, 21.924], [2.094, 9.099, 23.508], [0.365, 0.99, 20.245], [6.749, 4.168, 15.595], [0.343, 6.513, 22.406], [5.594, 9.099, 23.509], [0.342, 1.263, 22.407], [2.093, 7.629, 22.116], [3.843, 10.393, 23.883], [5.527, 7.403, 13.894], [2.23, 5.945, 18.279], [1.871, 10.182, 19.788], [9.128, 6.46, 18.339], [7.343, 1.263, 22.408], [3.843, 6.514, 22.406], [6.951, 7.655, 18.809], [4.369, 0.788, 12.439], [5.381, 3.288, 14.828], [4.886, 4.838, 13.969], [3.911, 8.43, 12.208], [8.623, 5.384, 13.399], [2.462, 8.392, 18.981], [3.936, 3.108, 15.886], [6.733, 0.9, 17.134], [5.022, 6.355, 19.222], [8.097, 9.131, 17.868], [8.487, 2.122, 15.063], [3.374, 0.116, 15.795], [3.952, 1.514, 17.647], [0.237, 5.648, 16.598], [3.764, 4.113, 20.217], [4.918, 1.582, 9.896], [1.166, 10.31, 15.481], [2.249, 4.736, 16.082], [4.929, 6.358, 12.136], [6.526, 9.258, 15.639], [5.231, 9.94, 13.96], [8.871, 10.496, 15.75], [1.444, 5.191, 14.007]]}, "structure_after_r2SCAN": {"cell_angstrom": [10.5, 10.5, 29.0], "elements": "O Si Si O O O Si O O O O Si O Si Si O Si Si O O O Si Si O O O O O O O O O Si O O O Si Si O O O Si O O O O Si O Si O Si O O O O Si O O Si Si O O Si Si O O Si O Si O O O Hf O O Hf O O Hf O O O Hf Hf Hf O O Hf O O Hf O O Hf O O O Hf O O O O O O Hf Hf O O O O O O O O O O O Hf Hf O O O O O O Hf Hf O O Hf O O Hf Hf Hf O O O O Hf O Hf Hf Hf O Al O O Al O O O O O Th O Th O O O Th Th Th O Th O O", "tags": "11011110011110101111101110110111100101000000001100000110011111001001000012212211222112212211122211111112211121121222122111212212221122222111122111111111111111111111111", "positions_angstrom": [[1.637, 2.757, 9.505], [1.633, 8.052, 9.266], [0.545, 3.571, 8.665], [1.898, 4.841, 11.271], [10.316, 4.545, 9.727], [7.408, 4.928, 12.223], [4.693, 1.909, 11.43], [4.433, 6.752, 5.078], [5.133, 9.379, 5.574], [8.392, 9.182, 10.165], [4.839, 5.476, 9.342], [9.965, 6.01, 10.276], [9.566, 1.021, 13.118], [8.955, 9.348, 6.715], [6.967, 8.89, 10.97], [5.259, 4.156, 5.134], [1.255, 5.735, 12.464], [7.762, 9.731, 16.401], [6.357, 1.579, 14.358], [6.006, 2.802, 11.836], [10.064, 5.811, 11.991], [8.358, 6.497, 7.968], [2.419, 8.705, 12.014], [8.691, 2.844, 11.456], [3.46, 2.959, 11.44], [4.256, 7.725, 7.516], [8.593, 6.396, 9.567], [1.744, 7.219, 12.244], [6.817, 6.023, 7.892], [6.937, 9.638, 12.375], [1.864, 9.648, 13.174], [6.584, 7.33, 11.068], [5.917, 0.437, 9.237], [9.848, 2.943, 7.691], [9.446, 10.3, 7.929], [0.498, 1.755, 15.905], [4.066, 5.213, 5.512], [1.941, 3.213, 11.051], [5.896, 3.523, 7.545], [5.955, 1.586, 5.619], [10.474, 4.151, 5.402], [6.244, 3.152, 5.999], [1.408, 8.662, 7.752], [2.59, 8.597, 5.511], [10.284, 9.016, 5.789], [8.441, 7.936, 7.289], [7.294, 3.6, 11.296], [9.905, 0.851, 10.356], [6.064, 0.06, 6.233], [7.864, 3.404, 5.812], [1.165, 8.214, 6.219], [2.559, 4.74, 5.065], [1.379, 4.453, 7.568], [7.469, 0.964, 9.268], [0.796, 2.505, 11.918], [1.242, 4.994, 6.016], [0.971, 6.608, 6.048], [2.678, 6.788, 9.243], [9.866, 1.729, 11.737], [8.83, 0.065, 9.432], [5.827, 9.522, 9.973], [7.003, 4.075, 9.78], [9.262, 3.897, 6.476], [3.867, 6.323, 8.305], [2.048, 9.092, 10.43], [5.434, 0.229, 7.732], [4.122, 8.143, 5.918], [0.345, 7.251, 9.81], [6.134, 4.733, 8.606], [9.126, 5.378, 7.118], [7.634, 10.082, 6.076], [3.843, 5.244, 7.111], [4.091, 7.182, 17.855], [5.801, 7.296, 21.861], [5.8, 10.019, 21.667], [0.51, 1.839, 17.959], [9.301, 7.296, 21.859], [7.553, 4.81, 23.622], [8.902, 5.123, 16.27], [7.765, 3.422, 19.757], [9.303, 10.019, 21.668], [0.55, 2.369, 23.672], [9.301, 3.517, 23.249], [9.287, 4.776, 19.604], [7.656, 1.914, 18.418], [4.05, 4.81, 23.622], [9.299, 2.045, 21.859], [6.134, 5.96, 15.205], [4.05, 7.618, 23.674], [7.55, 2.368, 23.677], [9.085, 9.78, 19.565], [1.2, 8.14, 16.424], [4.24, 6.149, 16.107], [9.302, 8.766, 23.251], [0.552, 7.618, 23.674], [0.552, 10.06, 23.624], [8.924, 3.302, 17.262], [2.127, 4.293, 19.522], [9.406, 3.992, 14.349], [5.512, 8.471, 17.962], [9.338, 0.776, 18.056], [7.774, 8.448, 20.117], [0.246, 8.659, 19.201], [0.55, 4.81, 23.622], [2.302, 3.516, 23.249], [0.769, 7.062, 18.042], [3.712, 0.56, 19.588], [7.64, 0.755, 20.003], [7.551, 10.059, 23.624], [7.504, 5.832, 20.023], [2.35, 2.989, 17.812], [9.303, 4.77, 21.665], [0.639, 5.844, 19.986], [2.302, 10.019, 21.667], [5.802, 4.77, 21.666], [5.802, 2.045, 21.862], [7.105, 6.042, 16.989], [5.802, 3.516, 23.249], [7.55, 6.181, 22.148], [8.223, 6.254, 14.606], [5.773, 2.742, 18.236], [0.288, 3.355, 19.365], [2.302, 2.044, 21.859], [1.841, 0.279, 17.682], [4.051, 2.369, 23.675], [4.051, 0.93, 22.15], [5.855, 4.297, 19.64], [7.552, 7.618, 23.676], [2.3, 4.77, 21.666], [2.301, 8.766, 23.25], [0.556, 0.699, 19.994], [6.925, 4.002, 15.401], [0.55, 6.18, 22.148], [5.802, 8.766, 23.251], [0.55, 0.93, 22.149], [2.301, 7.296, 21.858], [4.051, 10.06, 23.625], [5.627, 7.268, 13.772], [2.453, 5.664, 18.059], [2.066, 9.884, 19.562], [9.305, 6.218, 18.138], [7.55, 0.93, 22.15], [4.051, 6.181, 22.148], [7.101, 7.402, 18.637], [4.384, 0.743, 12.426], [5.552, 3.128, 14.667], [5.022, 4.685, 13.836], [3.993, 8.361, 12.134], [8.758, 5.234, 13.304], [2.646, 8.086, 18.842], [4.115, 2.89, 15.704], [6.964, 0.634, 16.904], [5.188, 6.115, 19.072], [8.282, 8.851, 17.668], [8.634, 1.91, 14.966], [3.59, -0.128, 15.624], [4.153, 1.26, 17.452], [0.429, 5.382, 16.453], [3.972, 3.814, 19.953], [4.924, 1.52, 9.877], [1.28, 10.074, 15.364], [2.46, 4.528, 15.895], [5.003, 6.246, 12.044], [6.716, 8.959, 15.469], [5.323, 9.82, 13.907], [9.074, 10.221, 15.538], [1.598, 5.137, 13.87]]}, "run_times": ["melt and quench of 2 cells with the learned potential PET-MAD, 64 runs (167 atoms): 3,600 to 5,682 s each on 4 vCPUs (AMD EPYC).", "r²SCAN relaxation, 127 runs (167 atoms): 162 to 1,112 s each on 16 vCPUs (AMD EPYC, Intel Xeon).", "HSE06 single point, 4 runs (167 atoms): 688 to 862 s each on 16 vCPUs (AMD EPYC, Intel Xeon)."]}